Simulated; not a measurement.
{"formula": "BiIrS", "space_group": "P2_13", "property": "phonon spectrum", "method": {"name": "harmonic phonons by finite displacements in r²SCAN", "program": "The DFT code for the forces and phonopy 4.13 for the interpolation, with our own scripts for the force constants and sums", "known_error": "In our tests of r²SCAN on insulators without moments, the highest optical frequency at Γ, without any longitudinal shift, was typically 1.3% from the measured one (91 crystals) and the entropy at 298 K 1.2% (62), with nine in ten within about 6 and 4%, but one soft polar mode was 30% too low."}, "notes": ["The force constants are from frozen waves at 4 distinct wavevectors, on a superlattice that is at least 12 Å across.", "The LO–TO splitting is from Born charges and ε∞ found by perturbation theory with r²SCAN.", "The sums over the modes are given whether or not the crystal survives to each temperature, and leave out anharmonicity and thermal expansion.", "An instability between the calculated wavevectors could be missed, as could a weak one to a uniform strain.", "The Debye temperature is that of a Debye spectrum with the same mean frequency, and can lie far from the usual one, which rests on the sound waves.", "The dispersion's lines are in the reciprocal axes of the conventional cell, and run from Γ up to the wave that doubles the primitive cell. A point with * is interpolated, which is least sure for the lowest branches, and can make a real mode imaginary. At ζ = 0 the longitudinal modes have their shift for that direction.", "The vibrations are calculated without spin–orbit coupling, which can shift them with such heavy atoms.", "The remaining notes are on the crystal's structure and ground state.", "Without spin–orbit coupling, the gap in r²SCAN of a compound of Pb, Bi or Po can be far wider than the real one, as it is in PbTe and Bi₂Te₃.", "With spin–orbit coupling a gap in r²SCAN is usually too narrow, so it needn't be nearer the real one than the gap without."], "structure": {"cell": {"a": 6.185}, "sites": [["Bi", "4a", 0.3711, 0.3711, 0.3711], ["Ir", "4a", 0.0217, 0.0217, 0.0217], ["S", "4a", 0.6175, 0.6175, 0.6175]], "relaxed_in": "r²SCAN", "starting_structure": "a calculated one from the Materials Project"}, "values": {"has_imaginary_modes": false, "highest_frequency_cm-1": 330, "optical_frequencies_at_gamma_cm-1": [85, 92, 92, 92, 97, 97, 122, 122, 122, 135, 139, 139, 139, 164, 164, 166, 166, 166, 176, 176, 176, 284, 284, 291, 291, 291, 307, 307, 307, 311, 329, 329, 329], "frequencies_at_zone_boundary_cm-1": {"X": [59, 59, 61, 61, 98, 98, 102, 102, 106, 106, 113, 113, 137, 137, 141, 141, 166, 166, 169, 169, 171, 171, 181, 181, 278, 278, 282, 282, 300, 300, 306, 306, 319, 319, 328, 328], "M": [76, 76, 80, 80, 92, 92, 95, 95, 102, 102, 111, 111, 140, 140, 144, 144, 163, 163, 166, 166, 174, 174, 178, 178, 283, 283, 287, 287, 296, 296, 310, 310, 321, 321, 328, 328], "R": [89, 89, 89, 89, 89, 89, 89, 89, 103, 103, 103, 103, 148, 148, 148, 148, 161, 161, 161, 161, 172, 172, 172, 172, 289, 289, 289, 289, 310, 310, 310, 310, 329, 329, 329, 329]}, "dispersion_cm-1": {"(ζ, 0, 0)": {"ζ = 0": [0, 0, 0, 85, 91, 91, 94, 97, 97, 122, 122, 122, 135, 139, 139, 142, 164, 164, 167, 167, 172, 176, 176, 186, 284, 284, 291, 291, 291, 307, 307, 308, 311, 329, 329, 329], "ζ = 1/4*": [32, 32, 60, 82, 82, 93, 95, 101, 103, 113, 116, 120, 137, 137, 141, 143, 164, 166, 167, 168, 172, 173, 177, 184, 280, 283, 285, 288, 295, 304, 304, 309, 315, 324, 329, 330], "ζ = 1/2": [59, 59, 61, 61, 98, 98, 102, 102, 106, 106, 113, 113, 137, 137, 141, 141, 166, 166, 169, 169, 171, 171, 181, 181, 278, 278, 282, 282, 300, 300, 306, 306, 319, 319, 328, 328]}, "(ζ, ζ, 0)": {"ζ = 0": [0, 0, 0, 85, 91, 91, 94, 97, 97, 122, 122, 122, 135, 139, 139, 142, 164, 164, 167, 167, 172, 176, 176, 186, 284, 284, 291, 291, 291, 307, 307, 308, 311, 329, 329, 329], "ζ = 1/4*": [45, 52, 74, 82, 86, 88, 99, 99, 106, 110, 110, 115, 138, 139, 141, 145, 163, 165, 168, 168, 171, 173, 178, 184, 280, 282, 287, 290, 292, 299, 306, 309, 318, 323, 327, 330], "ζ = 1/2": [76, 76, 80, 80, 92, 92, 95, 95, 102, 102, 111, 111, 140, 140, 144, 144, 163, 163, 166, 166, 174, 174, 178, 178, 283, 283, 287, 287, 296, 296, 310, 310, 321, 321, 328, 328]}, "(ζ, ζ, ζ)": {"ζ = 0": [0, 0, 0, 85, 91, 91, 94, 97, 97, 122, 122, 122, 135, 139, 139, 142, 164, 164, 167, 167, 172, 176, 176, 186, 284, 284, 291, 291, 291, 307, 307, 308, 311, 329, 329, 329], "ζ = 1/4*": [58, 59, 82, 84, 88, 90, 98, 99, 106, 107, 108, 110, 138, 140, 143, 145, 163, 164, 167, 168, 171, 172, 178, 182, 280, 283, 289, 290, 293, 298, 308, 310, 320, 323, 327, 330], "ζ = 1/2": [89, 89, 89, 89, 89, 89, 89, 89, 103, 103, 103, 103, 148, 148, 148, 148, 161, 161, 161, 161, 172, 172, 172, 172, 289, 289, 289, 289, 310, 310, 310, 310, 329, 329, 329, 329]}}, "density_of_states": {"bin_width_cm-1": 20, "percent_of_modes": [0, 1, 2, 6, 13, 12, 4, 7, 20, 2, 0, 0, 0, 1, 14, 8, 10]}, "mean_frequency_cm-1": 185, "mean_frequency_by_element_cm-1": {"Bi": 124, "Ir": 137, "S": 295}, "debye_temperature_of_the_mean_frequency_K": 355, "widest_gap_cm-1": 92, "branch_groups": [{"branches": 12, "range_cm-1": [0, 122], "kinetic_energy_percent": {"Bi": 61, "Ir": 36}}, {"branches": 4, "range_cm-1": [135, 148], "kinetic_energy_percent": {"Ir": 85, "Bi": 12}}, {"branches": 8, "range_cm-1": [161, 186], "kinetic_energy_percent": {"Bi": 50, "Ir": 49}}, {"branches": 12, "range_cm-1": [278, 330], "kinetic_energy_percent": {"S": 95}}], "zero_point_energy_meV_per_atom": 34.4, "vibrational_free_energy_meV_per_atom": {"50 K": 34, "100 K": 30, "200 K": 13, "298 K": -16, "600 K": -145, "1000 K": -375}, "vibrational_entropy_J_per_K_mol_atoms": {"50 K": 3.2, "100 K": 10.5, "200 K": 23.2, "298 K": 32.0, "600 K": 48.7, "1000 K": 61.3}, "isochoric_heat_capacity_J_per_K_mol_atoms": {"50 K": 6.8, "100 K": 14.7, "200 K": 21.1, "298 K": 23.1, "600 K": 24.4, "1000 K": 24.8}, "isochoric_specific_heat_at_298_K_J_per_g_K": 0.16, "mean_on_site_force_constant_N_per_m": {"Bi": 216, "Ir": 236, "S": 168}, "rms_displacement_along_one_axis_at_298_K_Å": {"Bi": 0.061, "Ir": 0.058, "S": 0.066}, "rms_displacement_along_one_axis_at_0_K_Å": {"Bi": 0.028, "Ir": 0.027, "S": 0.044}}, "measured": ["Measured: highest zone-centre phonon 328.8 cm⁻¹ (single crystal, 295 K, Raman)."], "ground_state": {"method": "r²SCAN", "program": "dft", "energy_above_hull_meV_per_atom": 0, "magnetic_order": "none"}, "notes_on_the_results": {"notes": ["The optical frequencies at Γ are without the shift of the longitudinal modes, which takes none above the highest.", "The zone's boundary is listed only where a wave doubles the cell. The softest mode there has 54% of its kinetic energy on Bi and 41% on Ir, and moves the atoms mostly across the wavevector. Bi moves furthest."]}, "run_times": {"this_property": ["r²SCAN single point (12 atoms, 128 k-points): 15 s on 4 vCPUs (AMD EPYC).", "r²SCAN single point, 27 runs: from 13 s (12 atoms, 128 k-points) to 52 s (24 atoms, 64 k-points) on 16 vCPUs (AMD EPYC), summing to 13 min.", "r²SCAN DFPT permittivity and Born charges with their ground state (12 atoms, 5×5×5 k-mesh, further k-points of its own for the field's response): 15 s on 16 vCPUs (AMD EPYC).", "phonopy, phonon spectrum and thermal properties from given force constants (12 atoms): 2 s on 4 vCPUs (Intel Xeon).", "phonopy, phonon density of states from given force constants (12 atoms): 1 s on 4 vCPUs (Intel Xeon).", "phonopy, phonon dispersion from given force constants (12 atoms): 2 s on 4 vCPUs (Intel Xeon).", "Together these used 3.5 vCPU-hours."]}}